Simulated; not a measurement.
{"formula": "HfZr3Nb", "space_group": "P-1", "property": "electric field gradients and quadrupole couplings", "method": {"name": "r²SCAN", "program": "our DFT code", "known_error": "In our tests on 74 crystals, 83 quadrupole couplings of various elements lay typically 10% from the measured ones, and within 25% four times in five, though small ones can be far off."}, "notes": ["The gradients are for atoms at rest. Vzz is the tensor's principal value of largest size. A coupling is the size of eQVzz/h, for the isotope's tabulated quadrupole moment Q (Stone, IAEA, INDC(NDS)-0833, 2021). A site's number counts its element's sites in the structure's order.", "Spin–orbit coupling is left out, which can move the gradients at and beside Hf. In our tests it moved some heavy elements' by next to nothing, and Bi's in Bi₂Se₃ by over half."], "caution": "Some of these results are doubtful; see the notes after them.", "structure": {"cell": {"a": 3.118, "b": 7.701, "c": 9.91, "alpha": 108.95, "beta": 90.67, "gamma": 101.23}, "sites": [["Hf", "2i", 0.0855, 0.1146, 0.1562], ["Zr", "2i", 0.2261, 0.4925, 0.7485], ["Zr", "2i", 0.3558, 0.7168, 0.0653], ["Zr", "2i", 0.3607, 0.7115, 0.5464], ["Nb", "2i", 0.1805, 0.0888, 0.6346]], "relaxed_in": "r²SCAN", "starting_structure": "a calculated one from the Alexandria database"}, "values": {"sites": {"Hf": {"Vzz_1e21_V_per_m2": 7.2, "asymmetry": 0.36, "isotope": "177Hf", "quadrupole_coupling_size_MHz": 586, "highest_NQR_line_MHz": 124}, "Zr1": {"Vzz_1e21_V_per_m2": 3.82, "asymmetry": 0.74, "isotope": "91Zr", "quadrupole_coupling_size_MHz": 16.3, "highest_NQR_line_MHz": 4.5}, "Zr2": {"Vzz_1e21_V_per_m2": 4.24, "asymmetry": 0.67, "isotope": "91Zr", "quadrupole_coupling_size_MHz": 18.0, "highest_NQR_line_MHz": 5.04}, "Zr3": {"Vzz_1e21_V_per_m2": 4.1, "asymmetry": 0.29, "isotope": "91Zr", "quadrupole_coupling_size_MHz": 17.4, "highest_NQR_line_MHz": 5.15}, "Nb": {"Vzz_1e21_V_per_m2": 4.83, "asymmetry": 0.76, "Vzz_axis": "towards a neighbouring Zr", "isotope": "93Nb", "quadrupole_coupling_size_MHz": 37.3, "highest_NQR_line_MHz": 5.92}}}, "ground_state": {"method": "r²SCAN", "program": "our DFT code", "energy_above_hull_meV_per_atom": 99, "magnetic_order": "none"}, "repeats": [{"of": "a calculation of field gradients", "report": ["Electric field gradients at Nb, by VASP in r²SCAN, for the crystal at rest. Vzz is the tensor's principal value of largest size, in 10²¹ V/m², and η its asymmetry. C_Q is the size of eQVzz/h, for ⁹³Nb, which has spin 9/2 and Q = −320 mb. Every atom is held where it was in our DFT code's calculation of the field gradients.", "Nb: Vzz = +4.93 towards a neighbouring Zr and η = 0.85, so ⁹³Nb has C_Q = 38.1 MHz and its highest NQR line at 5.97 MHz.", "Vzz at other sites: Hf +7.51, Zr1 +3.85, Zr2 +4.23, Zr3 +4.08.", "Spin–orbit coupling is left out, which can move the gradients at and beside Hf.", "In our tests in r²SCAN, gradients of over 10²¹ V/m² differed between the two codes by 2.5% in the median, and by 14% or more at one site in ten.", "The number of sites follows from the structure, which the repeat holds, so it isn't checked."]}], "notes_on_the_results": {"notes": ["By Löwdin's projections, Nb's d orbitals hold 4.43 electrons, and dxy + dx²−y² − (dxz + dyz)/2 − dz² is −0.04, with z along the axis of Vzz. These counts move charge from anions to cations, so they compare only between sites with like neighbours, and to about 0.03 electron. A positive imbalance makes Vzz more positive, but uneven p orbitals, which aren't counted, often outweigh it.", "At Hf, Zr1, Zr2 and Zr3, a coarser mesh of k-points may change the gradient by up to a quarter, or by 0.04 × 10²¹ V/m² where it is small."]}, "run_times": {"this_property": ["Our DFT code, r²SCAN single point with electric field gradients, 2 runs (10 atoms): 64 s (960 k-points) and 89 s (2,112 k-points) on 16 vCPUs.", "Our DFT code, r²SCAN single point (10 atoms, 432 k-points): 28 s on 16 vCPUs (AMD EPYC).", "Together these used 48 vCPU-minutes."]}}